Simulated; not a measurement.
{"material": "amorphous Si₆₁N₃₉ at 2.618 g/cm³", "family": "covalent amorphous films", "design": {"base": "Si", "second": "N", "second_percent": 39, "third": null, "third_percent": 0, "fourth": null, "fourth_percent": 0, "packing": 96}, "nominal_atomic_percent": {"N": 39.0, "Si": 61.0}, "method": "One cell of this glass, which learned potentials quenched from the melt and DFT then relaxed. One cell's values scatter about the glass's. Springs hindered gas molecules from forming while it was hot, and where there is Si they also hinder any O from bonding to C or H. The density is an input. So fast a quench leaves far more dangling bonds than a real film has, and the composition may really crystallise or unmix. VASP then calculated the cells in r²SCAN+rVV10 at one k-point, without spin. A cell counts as relaxed if no force is over 0.15 eV/Å. A learned potential proposes how the ions follow a strain or a field, and directions in which it slides are pinned. That can leave one cell's modulus a fifth too high. The moduli are Voigt's averages, an upper bound. Neighbours are counted within 0.4 Å of the sum of their covalent radii but not across four-membered rings, and their means are over the atoms other than hydrogen. The mean bond length averages each kind of bond's median, and leaves out bonds to hydrogen. The formation energy is from the elements' crystals and molecules, whose runs had their own cutoff and k-meshes, with no correction. The electrons' responses are plain r²SCAN's. The spectrum is of independent electrons on a finer mesh, with the empty bands raised by HSE06's shift. The index is at 633 nm, from ε∞ in a finite field, with that spectrum's dispersion. A defect's absorption can pull a cell's index below √ε∞.", "check_against_measurements": {"summary": "Against measurements on deposited films, at their measured densities, this method's mean error, and its root-mean-square error in a change, were: Young's modulus 15% high and 31% (9 cases, and 4 with no value); index 31% high and 76% (10 cases, and 7 with no value); dielectric constant κ 4% low and 23% (13 cases, and 1 with no value). Over amorphous materials of all sorts, they were 1% high and 2% for 50 bond lengths, and 1% high and 13% for 53 coordination numbers. The index did no better than predicting no change. No formation energy or thermal conductivity was compared.", "properties": {"Young's modulus": {"bar": "missed, with an error in a change of 31%, against a bar of 22% and 143% for predicting no change", "least_change_taken_as_resolved": "37%"}, "dielectric constant κ": {"bar": "missed, with an error in a change of 23%, against a bar of 15% and 40% for predicting no change", "least_change_taken_as_resolved": "27%"}, "mean bond length": {"bar": "missed, with an error in a change of 2.7% among films, against a bar of 2% and 22% for predicting no change", "least_change_taken_as_resolved": "4%"}, "mean coordination number": {"bar": "missed, with an error in a change of 13% (15% among films), against a bar of 10% and 69% for predicting no change", "least_change_taken_as_resolved": "17%"}}, "failed": {"refractive index": "an error in a change of 76%, against a bar of 3.5% and 18% for predicting no change"}}, "atoms_in_the_cell": {"N": 38, "Si": 60}, "density_g_per_cm3": 2.618, "youngs_modulus_gpa": 164.779, "mean_coordination": 3.592, "mean_bond_length_angstrom": 1.966, "formation_energy_ev_per_atom": -0.572, "pressure_gpa": -3.52, "static_dielectric_constant": 13.97, "refractive_index": 3.241, "bulk_modulus_gpa": 104.865, "shear_modulus_gpa": 66.545, "electronic_dielectric_constant": 8.71, "hse06_gap_between_levels_at_gamma_ev": 1.048, "failures": [], "structure_from_the_learned_potential": {"cubic_cell_side_angstrom": 11.204, "positions_angstrom": {"N": [[5.888, 0.537, 3.374], [4.6, 5.848, 3.528], [9.591, 6.547, 3.53], [9.694, 1.776, 11.035], [5.736, 10.673, 0.863], [2.957, 8.009, 6.397], [7.63, 10.692, 5.337], [7.16, 4.837, 4.292], [6.566, 10.983, 7.933], [9.903, 9.395, 4.774], [9.27, 9.912, 7.604], [0.964, 10.051, 3.382], [0.645, 7.393, 4.617], [7.567, 7.694, 5.051], [6.755, 1.958, 11.087], [8.197, 0.461, 1.657], [3.552, 10.549, 2.389], [3.712, 10.488, 7.743], [7.384, 7.986, 0.17], [5.425, 4.053, 10.07], [10.853, 8.216, 1.914], [3.008, 10.512, 5.133], [5.016, 0.976, 6.056], [5.689, 4.067, 1.683], [0.939, 10.126, 7.049], [7.436, 9.291, 2.813], [8.134, 10.918, 10.079], [10.066, 8.904, 10.407], [10.951, 0.104, 9.317], [10.224, 0.779, 6.006], [2.981, 8.097, 3.566], [4.846, 0.274, 9.759], [4.255, 1.778, 1.21], [3.429, 1.717, 3.939], [0.278, 10.834, 0.759], [7.567, 2.039, 5.268], [5.05, 8.151, 1.76], [7.061, 6.496, 2.495]], "Si": [[2.636, 9.712, 6.595], [2.731, 3.255, 3.473], [10.63, 6.185, 4.921], [10.109, 6.231, 7.371], [5.311, 1.016, 0.085], [2.72, 8.801, 10.787], [3.47, 5.149, 4.705], [3.374, 0.981, 5.476], [9.424, 0.991, 2.769], [6.525, 10.418, 9.563], [8.846, 4.564, 0.849], [7.717, 4.325, 7.738], [1.955, 2.088, 7.183], [4.324, 9.599, 1.165], [7.939, 6.388, 3.963], [6.571, 3.693, 0.208], [1.194, 0.154, 8.381], [2.334, 7.224, 4.942], [0.107, 9.137, 0.45], [10.51, 10.264, 6.344], [2.647, 9.797, 3.608], [6.765, 7.988, 1.785], [11.191, 0.924, 10.828], [4.003, 3.513, 1.577], [9.998, 3.761, 8.201], [9.914, 3.259, 2.588], [4.282, 0.869, 2.717], [8.854, 0.888, 4.977], [7.593, 10.001, 7.023], [5.643, 3.322, 8.392], [3.204, 10.631, 9.426], [6.07, 5.159, 2.953], [6.334, 0.844, 5.005], [10.972, 2.338, 6.426], [7.934, 3.761, 5.408], [4.411, 7.275, 7.164], [9.0, 7.537, 10.824], [6.805, 7.839, 6.65], [3.904, 7.084, 2.511], [10.271, 3.883, 4.799], [2.877, 5.51, 0.841], [4.292, 4.9, 6.905], [0.907, 2.522, 2.174], [0.367, 0.182, 2.42], [2.479, 4.257, 8.276], [3.988, 5.082, 10.023], [8.209, 1.004, 0.024], [6.441, 8.089, 9.899], [4.253, 7.371, 9.522], [7.963, 6.658, 8.407], [5.05, 0.573, 7.765], [0.631, 5.45, 0.105], [6.849, 10.827, 2.228], [10.219, 3.385, 10.554], [0.52, 5.506, 8.862], [1.366, 2.86, 11.035], [8.166, 9.199, 4.406], [10.07, 6.581, 1.585], [11.116, 8.69, 3.629], [9.588, 10.23, 9.317]]}}, "structure_relaxed_by_dft": {"cubic_cell_side_angstrom": 11.204, "positions_angstrom": {"N": [[5.845, 0.532, 3.396], [4.683, 5.874, 3.509], [9.626, 6.804, 3.924], [9.648, 1.783, 11.056], [5.689, 10.723, 0.857], [2.984, 7.999, 6.396], [7.585, 10.755, 5.348], [7.232, 4.919, 4.336], [6.529, 10.996, 7.974], [9.853, 9.393, 4.813], [9.223, 9.981, 7.597], [0.852, 9.83, 3.288], [0.711, 7.308, 4.678], [7.371, 7.811, 5.034], [6.727, 1.997, 11.08], [8.14, 0.519, 1.677], [3.497, 10.537, 2.379], [3.674, 10.462, 7.743], [7.396, 7.97, 0.109], [5.503, 4.126, 10.085], [10.75, 8.053, 1.78], [2.901, 10.48, 5.106], [4.965, 0.943, 6.075], [5.759, 4.105, 1.712], [0.9, 10.118, 7.067], [7.447, 9.335, 2.788], [8.092, 10.942, 10.095], [10.036, 8.949, 10.299], [10.906, 0.183, 9.293], [10.198, 0.794, 5.992], [3.015, 8.062, 3.552], [4.733, 0.346, 9.753], [4.254, 1.827, 1.251], [3.414, 1.69, 3.962], [0.202, 10.811, 0.749], [7.53, 2.095, 5.286], [5.1, 8.174, 1.742], [7.188, 6.539, 2.498]], "Si": [[2.59, 9.684, 6.589], [2.754, 3.248, 3.526], [10.684, 6.162, 5.114], [10.202, 6.21, 7.458], [5.265, 1.072, 0.082], [2.634, 8.794, 10.809], [3.584, 5.145, 4.7], [3.325, 0.927, 5.472], [9.393, 0.962, 2.78], [6.485, 10.407, 9.601], [8.915, 4.553, 0.951], [7.824, 4.395, 7.785], [1.965, 2.049, 7.138], [4.298, 9.594, 1.149], [7.966, 6.513, 4.045], [6.601, 3.734, 0.22], [1.157, 0.16, 8.369], [2.401, 7.19, 4.94], [0.064, 9.102, 0.377], [10.468, 10.262, 6.324], [2.549, 9.74, 3.568], [6.833, 8.012, 1.748], [11.139, 0.918, 10.842], [4.067, 3.546, 1.687], [10.079, 3.689, 8.247], [9.978, 3.207, 2.616], [4.244, 0.85, 2.726], [8.807, 0.927, 4.985], [7.557, 10.033, 7.035], [5.754, 3.362, 8.418], [3.156, 10.616, 9.417], [6.177, 5.215, 2.962], [6.29, 0.884, 5.022], [10.977, 2.339, 6.421], [7.969, 3.81, 5.445], [4.433, 7.329, 7.217], [8.958, 7.553, 10.54], [6.783, 7.88, 6.69], [3.967, 7.093, 2.491], [10.275, 3.878, 4.816], [2.972, 5.482, 0.869], [4.438, 4.953, 6.882], [0.954, 2.443, 2.221], [0.295, 0.051, 2.451], [2.661, 4.166, 8.187], [4.02, 5.086, 10.039], [8.159, 1.022, 0.038], [6.333, 8.125, 9.904], [4.163, 7.387, 9.563], [8.018, 6.745, 8.374], [5.009, 0.543, 7.78], [0.81, 5.225, 11.159], [6.81, 10.854, 2.237], [10.224, 3.366, 10.608], [0.694, 5.377, 8.754], [1.421, 2.76, 11.08], [8.114, 9.256, 4.417], [10.261, 6.509, 0.974], [10.914, 8.388, 3.627], [9.549, 10.299, 9.288]]}}, "run_times": ["melt and quenches on learned NEPs in LAMMPS, and an anneal on PET-MAD-S 1.6, 6 runs (98 to 102 atoms): 2,502 to 2,880 s each on 4 vCPUs (Intel Xeon).", "r²SCAN+rVV10 relaxation in VASP, 6 runs (98 to 102 atoms): 345 to 908 s each on 16 vCPUs (AMD EPYC, Intel Xeon).", "r²SCAN response to a field in VASP, 4 runs (98 to 102 atoms): 1,590 to 2,392 s each on 16 vCPUs (AMD EPYC).", "r²SCAN+rVV10 force constants in VASP, 4 runs (98 to 102 atoms): 433 to 592 s each on 16 vCPUs (AMD EPYC, Intel Xeon).", "r²SCAN+rVV10 elastic constants in VASP, 6 runs (98 to 102 atoms): 695 to 1,142 s each on 16 vCPUs (AMD EPYC).", "HSE06 levels in VASP, 4 runs (98 to 102 atoms): 93 to 128 s each on 16 vCPUs (AMD EPYC).", "r²SCAN optical spectrum in VASP, 4 runs (98 to 102 atoms): 285 to 716 s each on 16 vCPUs (AMD EPYC, Intel Xeon)."]}